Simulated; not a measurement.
{"material": "amorphous Zr₀.₇Ti₀.₃O₂ on Ge", "family": "amorphous insulators on silicon, germanium and other cubic channels", "design": {"channel": "Ge", "host": "Zr", "guest": "Ti", "share": 0.3, "nitrogen": 0}, "what": "one cell of amorphous Zr₀.₇Ti₀.₃O₂", "formula": "Ti10Zr23O66", "method": "Quenched from the melt with the learned potential PET-MAD, which also gave the vibrations, and relaxed with its cell in r²SCAN (our DFT code). The gap with vibrations is from one snapshot, so its difference from the gap at rest is noisy. A gap is at Γ. It passes over one filled level for every 20 anions, and up to as many empty ones that are spread over fewer than ten atoms. The optical permittivity is from r²SCAN in VASP.", "check_against_measurements": {"summary": "This method failed its check, against internal photoemission from one group on 12 channels and photoemission from seven groups on silicon. Between channels, a change in the insulator's conduction edge over the channel's valence edge was 0.68 eV off (root mean square), where 0.5 was allowed and predicting no change gives 0.70. A change of insulator was 0.69 eV off for electrons, against 0.64, and 0.87 for holes, against 0.92. Without silica, both were about twice as far off as predicting no change. Against internal photoemission, the conduction edges of insulators other than silica lay 0.5 eV too low on silicon, on average, and 0.5 eV too high on germanium. Barriers for holes were 0.7 eV too high on average, and Al₂O₃'s and HfO₂'s on silicon 0.9 to 2.3 eV too high. Nine of the alloy channels weren't compared, SiGe among them. The channel's gap, which the barrier for electrons subtracts, is unchecked, as are the density, the permittivity and the bonds.", "properties": {}}, "caveats": ["By our own rule, a cell is partly crystallised if its cations' strongest Bragg peak is over half a perfect crystal's. Glassy ones have 0.15 to 0.4 of it, and some lie between.", "The hybrid's gaps of these glasses can miss those of real films by about 2 eV either way. Silica's is 9.9 eV against a measured 8.9 (Afanas'ev and Stesmans, 2000)."], "quench_ps": 13.8, "partly_crystallised": false, "density_g_cm3": 4.837, "optical_permittivity_zz": 4.619, "gap_ev": {"r2scan": 3.453, "hse06": 4.631, "dielectric_dependent_pbe0": 5.077, "dielectric_dependent_pbe0_with_vibrations": 5.157}, "cations": {"Ti": {"anions_around": 5.8, "median_bond_angstrom": 1.925}, "Zr": {"anions_around": 6.435, "median_bond_angstrom": 2.132}}, "largest_force_left_ev_angstrom": 0.023, "structure_from_learned_potential": {"lattice_angstrom": [[10.753, 0.0, 0.0], [0.0, 10.753, 0.0], [0.0, 0.0, 10.753]], "sites_fractional": [["Ti", 0.4835, 0.9908, 0.649], ["Ti", 0.2186, 0.1287, 0.4722], ["Ti", 0.6959, 0.4465, 0.4828], ["Zr", 0.3347, 0.8369, 0.8838], ["Zr", 0.4266, 0.3327, 0.5965], ["O", 0.3705, 0.672, 0.4853], ["O", 0.9983, 0.1795, 0.3487], ["Zr", 0.5143, 0.6311, 0.3769], ["O", 0.8388, 0.3374, 0.4421], ["O", 0.4217, 0.0081, 0.811], ["O", 0.5394, 0.5135, 0.5373], ["O", 0.1707, 0.7848, 0.9721], ["O", 0.0278, 0.2204, 0.9437], ["Ti", 0.3027, 0.1101, 0.1062], ["O", 0.931, 0.8429, 0.6951], ["O", 0.9676, 0.9094, 0.9806], ["O", 0.5924, 0.9824, 0.1358], ["O", 0.5304, 0.1674, 0.6445], ["Zr", 0.9603, 0.7048, 0.5303], ["O", 0.722, 0.1774, 0.8979], ["O", 0.5935, 0.7956, 0.3291], ["O", 0.5782, 0.2929, 0.4479], ["Ti", 0.0505, 0.8331, 0.8522], ["O", 0.329, 0.4929, 0.6457], ["Zr", 0.7229, 0.7852, 0.7317], ["O", 0.9352, 0.9242, 0.4454], ["Zr", 0.0711, 0.2829, 0.1213], ["Zr", 0.8859, 0.0856, 0.9542], ["O", 0.7495, 0.9465, 0.9552], ["O", 0.4468, 0.5399, 0.2357], ["O", 0.9508, 0.6427, 0.3631], ["O", 0.0833, 0.8453, 0.2071], ["O", 0.7363, 0.4629, 0.9802], ["O", 0.9091, 0.6499, 0.0983], ["O", 0.83, 0.8955, 0.2306], ["Zr", 0.9309, 0.3962, 0.6158], ["Zr", 0.1375, 0.1664, 0.7907], ["O", 0.1331, 0.7812, 0.5287], ["O", 0.3344, 0.9373, 0.0715], ["O", 0.7292, 0.3155, 0.6393], ["Zr", 0.6964, 0.3475, 0.8274], ["O", 0.2608, 0.1409, 0.9299], ["O", 0.2776, 0.2984, 0.0886], ["O", 0.4896, 0.1677, 0.0237], ["Zr", 0.5788, 0.0211, 0.9267], ["Zr", 0.18, 0.5176, 0.7566], ["Zr", 0.2854, 0.8491, 0.4646], ["O", 0.2701, 0.4579, 0.9123], ["Zr", 0.7981, 0.7991, 0.069], ["O", 0.1841, 0.6295, 0.1833], ["O", 0.0458, 0.4608, 0.0248], ["Zr", 0.3007, 0.494, 0.1107], ["O", 0.6363, 0.9474, 0.7387], ["O", 0.335, 0.0283, 0.5423], ["O", 0.2992, 0.2767, 0.4738], ["O", 0.3086, 0.2564, 0.7333], ["O", 0.6467, 0.6888, 0.1132], ["Zr", 0.5701, 0.1522, 0.2163], ["Zr", 0.6244, 0.4812, 0.133], ["O", 0.1558, 0.4148, 0.2372], ["O", 0.4136, 0.8327, 0.6301], ["O", 0.5216, 0.8423, 0.946], ["O", 0.5187, 0.368, 0.7886], ["O", 0.047, 0.6464, 0.8244], ["O", 0.8652, 0.4351, 0.787], ["Ti", 0.4267, 0.647, 0.6545], ["Zr", 0.0028, 0.9975, 0.2691], ["Zr", 0.7333, 0.9082, 0.4024], ["O", 0.9172, 0.3781, 0.2061], ["O", 0.0957, 0.115, 0.5942], ["O", 0.0471, 0.5431, 0.5973], ["O", 0.6751, 0.5249, 0.3324], ["O", 0.9026, 0.1345, 0.1412], ["O", 0.3093, 0.6781, 0.7797], ["O", 0.8076, 0.7121, 0.8844], ["O", 0.0834, 0.3451, 0.7249], ["O", 0.593, 0.0007, 0.4986], ["O", 0.4792, 0.4269, 0.0367], ["Zr", 0.9129, 0.5506, 0.9311], ["Ti", 0.8512, 0.2459, 0.2955], ["Ti", 0.2229, 0.7912, 0.1413], ["Zr", 0.0169, 0.5477, 0.2213], ["O", 0.5793, 0.669, 0.7238], ["O", 0.1434, 0.1022, 0.1579], ["O", 0.8155, 0.0854, 0.5793], ["O", 0.1764, 0.9943, 0.3753], ["O", 0.6738, 0.3059, 0.1923], ["O", 0.3937, 0.1323, 0.2546], ["Zr", 0.4963, 0.8122, 0.1405], ["Ti", 0.9525, 0.0048, 0.6115], ["O", 0.174, 0.9292, 0.7917], ["Ti", 0.6625, 0.1681, 0.5316], ["O", 0.7596, 0.7814, 0.5406], ["Zr", 0.381, 0.2987, 0.9099], ["O", 0.8101, 0.5431, 0.5671], ["O", 0.3504, 0.8066, 0.2796], ["O", 0.7247, 0.1133, 0.3434], ["O", 0.9633, 0.0697, 0.7794], ["O", 0.3698, 0.6962, 0.0514]]}, "structure_after_r2scan": {"lattice_angstrom": [[10.911, -0.41, -0.326], [-0.41, 10.612, -0.036], [-0.326, -0.036, 10.797]], "sites_fractional": [["Ti", 0.4883, 0.0019, 0.6572], ["Ti", 0.2139, 0.1249, 0.4791], ["Ti", 0.701, 0.4331, 0.4693], ["Zr", 0.3192, 0.8571, 0.8823], ["Zr", 0.4183, 0.3402, 0.6119], ["O", 0.4007, 0.6871, 0.488], ["O", 0.0011, 0.163, 0.3635], ["Zr", 0.5485, 0.6431, 0.4002], ["O", 0.8458, 0.3276, 0.4423], ["O", 0.4291, 0.0284, 0.8143], ["O", 0.553, 0.4828, 0.5288], ["O", 0.1573, 0.7885, 0.9689], ["O", 0.0342, 0.2145, 0.9434], ["Ti", 0.3016, 0.1175, 0.1127], ["O", 0.9221, 0.8287, 0.6813], ["O", 0.9633, 0.9126, 0.9751], ["O", 0.5795, 0.9898, 0.1398], ["O", 0.5305, 0.1781, 0.6337], ["Zr", 0.9754, 0.6924, 0.5285], ["O", 0.7216, 0.1714, 0.8972], ["O", 0.598, 0.8061, 0.3155], ["O", 0.5951, 0.2715, 0.4113], ["Ti", 0.0364, 0.8279, 0.8517], ["O", 0.3274, 0.5028, 0.6513], ["Zr", 0.7166, 0.7845, 0.7215], ["O", 0.935, 0.8997, 0.4503], ["Zr", 0.0797, 0.2847, 0.1199], ["Zr", 0.8838, 0.083, 0.949], ["O", 0.7418, 0.9444, 0.9738], ["O", 0.4585, 0.5871, 0.2422], ["O", 0.9571, 0.6294, 0.3619], ["O", 0.071, 0.8353, 0.1935], ["O", 0.7305, 0.4591, 0.9676], ["O", 0.8921, 0.6301, 0.1026], ["O", 0.8312, 0.8939, 0.2325], ["Zr", 0.9293, 0.3888, 0.6184], ["Zr", 0.1334, 0.1625, 0.7926], ["O", 0.1487, 0.7684, 0.5211], ["O", 0.3252, 0.9448, 0.0644], ["O", 0.7323, 0.3034, 0.6304], ["Zr", 0.6942, 0.3353, 0.8176], ["O", 0.2608, 0.1412, 0.9298], ["O", 0.2814, 0.3009, 0.0926], ["O", 0.4922, 0.1797, 0.0302], ["Zr", 0.5769, 0.0254, 0.9461], ["Zr", 0.1793, 0.5193, 0.7655], ["Zr", 0.2947, 0.8531, 0.459], ["O", 0.273, 0.4595, 0.9184], ["Zr", 0.8075, 0.7955, 0.0693], ["O", 0.1932, 0.6387, 0.1973], ["O", 0.0419, 0.4648, 0.0252], ["Zr", 0.3107, 0.5096, 0.122], ["O", 0.6329, 0.9431, 0.7423], ["O", 0.335, 0.0339, 0.5435], ["O", 0.2981, 0.278, 0.4759], ["O", 0.3021, 0.262, 0.7373], ["O", 0.6476, 0.6956, 0.0997], ["Zr", 0.5733, 0.1657, 0.224], ["Zr", 0.6424, 0.4918, 0.1276], ["O", 0.1713, 0.4222, 0.233], ["O", 0.3922, 0.8458, 0.6475], ["O", 0.5008, 0.8458, 0.948], ["O", 0.5187, 0.3685, 0.7971], ["O", 0.0391, 0.6399, 0.8166], ["O", 0.8675, 0.4191, 0.7909], ["Ti", 0.4111, 0.6661, 0.6646], ["Zr", 0.0092, 0.9898, 0.2646], ["Zr", 0.7395, 0.9152, 0.4025], ["O", 0.9405, 0.3697, 0.2178], ["O", 0.0965, 0.1035, 0.5981], ["O", 0.0566, 0.5346, 0.5969], ["O", 0.6842, 0.5289, 0.3306], ["O", 0.9119, 0.1335, 0.1393], ["O", 0.2941, 0.688, 0.7861], ["O", 0.8162, 0.7161, 0.8765], ["O", 0.0793, 0.3381, 0.7269], ["O", 0.5817, 0.9989, 0.4967], ["O", 0.4807, 0.4395, 0.0543], ["Zr", 0.9095, 0.549, 0.9279], ["Ti", 0.8671, 0.2343, 0.2973], ["Ti", 0.2192, 0.8022, 0.1418], ["Zr", 0.0266, 0.551, 0.2187], ["O", 0.5664, 0.6662, 0.7268], ["O", 0.1442, 0.1032, 0.1627], ["O", 0.8073, 0.0565, 0.5579], ["O", 0.1731, 0.9875, 0.3765], ["O", 0.6887, 0.3144, 0.1853], ["O", 0.3967, 0.1374, 0.2559], ["Zr", 0.4938, 0.8037, 0.142], ["Ti", 0.9493, 0.9952, 0.6076], ["O", 0.1548, 0.9358, 0.7887], ["Ti", 0.6615, 0.1614, 0.5197], ["O", 0.7095, 0.7685, 0.5306], ["Zr", 0.3824, 0.3047, 0.92], ["O", 0.8196, 0.5379, 0.5653], ["O", 0.3454, 0.8341, 0.2753], ["O", 0.7298, 0.1052, 0.3345], ["O", 0.9469, 0.0671, 0.771], ["O", 0.3495, 0.6995, 0.0517]]}, "run_times": ["r²SCAN and HSE06 on the channel's crystal in our DFT code (8 atoms): 44 s on 16 vCPUs (Intel Xeon).", "melt, quench and vibrations of the glass with PET-MAD, 6 runs (99 atoms): 1,515 to 1,631 s each on 4 vCPUs (AMD EPYC).", "r²SCAN relaxation of the glass in our DFT code, 6 runs (99 atoms): 95 to 451 s each on 16 vCPUs (AMD EPYC, Intel Xeon).", "levels of the glass in our DFT code, once with HSE06 and twice with dielectric-dependent PBE0, 6 runs (99 atoms): 178 to 382 s each on 16 vCPUs (AMD EPYC, Intel Xeon).", "melt and quench of the insulator on the channel with PET-MAD, 10 runs (224 atoms): 711 to 2,291 s each on 16 vCPUs (AMD EPYC, Intel Xeon).", "r²SCAN relaxation of the stack in our DFT code, 10 runs (224 atoms): 190 to 788 s each on 16 vCPUs (AMD EPYC, Intel Xeon)."]}